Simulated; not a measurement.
{"formula": "Ce2FeIr3Si4", "space_group": "P-4m2", "property": "relaxed structure and formation energy", "method": {"name": "r²SCAN", "program": "dft", "known_error": "On magnetic metals in our tests, it missed measured formation enthalpies by 0.08 eV per atom and volumes by 2% on average. Its competing phases and elements may have used any of our builds. Put on one zero, their energies agreed within 0.13 meV per atom in nine of ten, but about one magnetic run in fifty ended in another state."}, "notes": ["A learned potential took the relaxation's first steps, and DFT finished it. No distortion of lower symmetry was looked for, except any that an order of spins or orbitals brings, so the crystal may be unstable against one.", "The values with spin–orbit coupling rest on a further run, with no atom moved and the spins started along c. All the others leave it out.", "The hull is built from a list of measured and predicted phases of these elements, in the same method. Most of those were relaxed by a learned potential and then loosely by DFT, which in a few left the potential's cell as it was.", "In our tests the cohesive energies of 22 transition metals missed by 0.4 eV per atom on average, and a compound carries its elements' errors in proportion.", "The states at the Fermi level are averaged over about 0.1 eV.", "A label such as Ir1 counts that element's sites, in the structure's order.", "Our list of phases has no other structure of this formula, so none was compared.", "r²SCAN leaves the 4f electron of trivalent Ce at the Fermi level, which can make an insulator a metal. A partly filled 4f shell has several states in r²SCAN, and a calculation can end in one that is up to 0.1 eV per atom above the lowest. r²SCAN puts the magnetic metals Cr, Fe and Co too low in energy beside many of their compounds, so one that has been made can seem unstable, most of all where that element is among its competing phases. In our tests, the formation energies of CoSb, Co₂P, Zr₂Co, HfCo₂, FeGe, FeSi and Cr₃Si lay about 0.1 to 0.2 eV per atom above measured ones, but those of Pt's alloys with Cr or Fe (CrPt₃, FePt, FePt₃ and Fe₃Pt) lay about as far below.", "r²SCAN can give a metal moments that are too large, or that the real one lacks, and can choose the wrong order.", "The moment on Ce is the spin alone, without the orbital moment, which opposes the spin and is usually larger."], "caution": "Some of these results are doubtful; see the notes after them.", "structure": {"cell": {"a": 4.088, "c": 9.989}, "sites": [["Ce", "2g", 0, 0.5, 0.2432], ["Fe", "1a", 0, 0, 0], ["Ir", "1b", 0.5, 0.5, 0], ["Ir", "1c", 0.5, 0.5, 0.5], ["Ir", "1d", 0, 0, 0.5], ["Si", "2g", 0, 0.5, 0.6266], ["Si", "2g", 0, 0.5, 0.8821]], "relaxed_in": "r²SCAN", "before_relaxation": {"source": "a calculated one, made by putting other elements into a structure from the Materials Project or the Crystallography Open Database and relaxing it with the learned potential PET-OMat", "space_group": "P-4m2", "cell": {"a": 4.083, "c": 10.005}, "sites": [["Ce", "2g", 0, 0.5, 0.2435], ["Fe", "1a", 0, 0, 0], ["Ir", "1b", 0.5, 0.5, 0], ["Ir", "1c", 0.5, 0.5, 0.5], ["Ir", "1d", 0, 0, 0.5], ["Si", "2g", 0, 0.5, 0.6294], ["Si", "2g", 0, 0.5, 0.8804]]}}, "values": {"formation_energy_eV_per_atom": -0.98, "energy_above_hull_meV_per_atom": 0, "cohesive_energy_eV_per_atom": 6.25, "band_gap_eV": 0.0, "states_at_fermi_level_per_eV_per_atom": 0.45, "unenhanced_sommerfeld_coefficient_mJ_per_K2_per_mol_of_atoms": 1.06, "density_g_per_cm3": 10.2, "volume_Å3_per_atom": 16.69, "magnetic_order": "antiferromagnetic", "kind_of_order_is_decided_in_this_method": false, "net_moment_μB_per_formula_unit": 0.0, "formation_energy_with_spin_orbit_eV_per_atom": -0.974, "band_gap_with_spin_orbit_eV": 0.0, "states_at_fermi_level_with_spin_orbit_per_eV_per_atom": 0.48, "dimensions_of_bonding": 3, "is_polar": false, "nearest_neighbours_Å": {"Fe–Si": 2.36, "Ir–Si": 2.36, "Ce–Si": 3.15}, "neighbours": {"Ce": "8 Si (4 at 3.15 and 4 at 3.17 Å), 2 Fe at 3.18 Å and 6 Ir (2 at 3.18 and 4 at 3.28 Å) [1 more Si at 3.61 Å]", "Fe": "4 Si at 2.36 Å, 4 Ir at 2.89 Å and 4 Ce at 3.18 Å", "Ir1": "4 Si at 2.36 Å, 4 Fe at 2.89 Å and 4 Ce at 3.18 Å", "Ir2 and Ir3": "4 Si at 2.40 Å, 4 Ir at 2.89 Å and 4 Ce at 3.28 Å", "Si1": "4 Ir at 2.40 Å, 1 Si at 2.55 Å and 4 Ce at 3.17 Å", "Si2": "2 Fe at 2.36 Å, 2 Ir at 2.36 Å, 1 Si at 2.55 Å and 4 Ce at 3.15 Å [1 more Ce at 3.61 Å]"}, "lowest_mixture_of_other_formulas": [{"formula": "CeIr2Si2", "space_group": "P4/nmm", "share_of_atoms": 0.5, "formation_energy_eV_per_atom": -1.128, "structure_is_from": "the Materials Project"}, {"formula": "CeFeIrSi2", "space_group": "I-4m2", "share_of_atoms": 0.5, "formation_energy_eV_per_atom": -0.823, "structure_is_from": "OQMD"}], "energy_above_that_mixture_meV_per_atom": -5}, "notes_on_the_results": {"notes": ["The formation energy is relative to fcc Ce, ferromagnetic bcc Fe, fcc Ir and diamond Si.", "The CeIr₂Si₂ in the mixture lies 2 meV per atom below a measured form, which is in space group I4/mmm (COD 1535978).", "The magnetic order is undecided, since the lowest states are too close to rank with confidence."]}, "run_times": {"relaxation_and_ground_state": ["The learned potential PET-OMat, first guess at the structure, which DFT may not use (10 atoms): 8 s on 4 vCPUs (AMD EPYC).", "r²SCAN single point (10 atoms, 64 k-points, spin-polarised): 1.8 min on 4 vCPUs (Intel Xeon).", "r²SCAN relaxation, 3 runs (spin-polarised): from 21 s (10 atoms, 256 k-points, 6 steps) to 2.4 min (20 atoms, 100 k-points, 8 steps) on 16 vCPUs (Intel Xeon), summing to 3.7 min.", "r²SCAN single point, 9 runs (light settings): from 19 s (10 atoms, 196 k-points) to 1.8 min (20 atoms, 98 k-points, spin-polarised) on 4 vCPUs (Intel Xeon), summing to 6.5 min.", "r²SCAN single point, 10 runs (spin-polarised): from 21 s to 2.2 min (both of those: 20 atoms, 108 k-points, light settings) on 16 vCPUs, summing to 9.0 min.", "r²SCAN relaxation (10 atoms, 196 k-points, spin-polarised, 11 steps): 4.0 min on 16 vCPUs (Intel Xeon).", "r²SCAN single point with band energies (20 atoms, 288 k-points, bands at 216 k-points, spin-polarised): 3.2 min on 16 vCPUs (Intel Xeon).", "r²SCAN single point with density of states (20 atoms, 72 k-points, 576-point k-mesh for the density of states, spin-polarised): 2.0 min on 16 vCPUs (Intel Xeon).", "r²SCAN+SOC single point with density of states (20 atoms, 72 k-points, 576-point k-mesh for the density of states): 3.7 min on 16 vCPUs (Intel Xeon).", "Together these used 7.4 vCPU-hours."]}}